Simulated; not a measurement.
{"formula": "InCrSbF6", "space_group": "P1", "property": "Bader charges", "method": {"name": "r²SCAN+U+rVV10 (U = 1 eV on Cr), with Bader's analysis of the density", "program": "our DFT code", "known_error": "In our tests on over 100 crystals, our DFT code's and VASP's mean charges of an element differed by 0.01 e in the median, and by about 0.3 e at most, in perchlorates, where our DFT code's match a calculation with all the electrons."}, "notes": ["A Bader charge is not an oxidation state: in a salt it's usually smaller, and in an alloy it also counts how the atoms share the space.", "Our own script averages the atoms' charges, and gives any maximum of the density on a bond between two like atoms of a non-metal or metalloid to those atoms.", "The values leave out spin–orbit coupling.", "The remaining notes are on the crystal's structure and ground state.", "In our tests on five chlorides and bromides, the gap in r²SCAN with a U was up to 1.5 eV too narrow. We have tested no fluoride, whose gap may be several eV too narrow.", "r²SCAN+U+rVV10 can choose the wrong magnetic order, or give one to a crystal that really has none."], "caution": "The crystal's structure or ground state is in some doubt; see the notes after the results.", "structure": {"cell": {"a": 4.595, "b": 5.529, "c": 6.039, "alpha": 110.47, "beta": 93.13, "gamma": 89.45}, "sites": [["In", "1a", 0, 0, 0], ["Cr", "1a", 0.572, 0.3093, 0.7004], ["Sb", "1a", 0.4927, 0.6747, 0.3376], ["F", "1a", 0.3752, 0.3063, 0.2938], ["F", "1a", 0.3557, 0.5721, 0.9405], ["F", "1a", 0.3783, 0.04, 0.7728], ["F", "1a", 0.7405, 0.5886, 0.6018], ["F", "1a", 0.795, 0.0264, 0.4836], ["F", "1a", 0.8381, 0.5346, 0.1654]], "relaxed_in": "r²SCAN+U+rVV10 (U = 1 eV on Cr)", "starting_structure": "a calculated one from the Alexandria database"}, "values": {"mean_charges_e": {"In": 0.96, "Cr": 1.56, "Sb": 2.22, "F": -0.79}, "mean_basin_volumes_Å3": {"In": 25.8, "Cr": 12.7, "Sb": 17.9, "F": 14.5}}, "ground_state": {"method": "r²SCAN+U+rVV10", "program": "our DFT code", "energy_above_hull_meV_per_atom": 259, "magnetic_order": "ferromagnetic", "kind_of_order_is_decided_in_this_method": false}, "notes_on_the_results": {"notes": ["The remaining notes are on the crystal's structure and ground state.", "The crystal's relaxation moved far from the starting structure.", "The magnetic order is undecided, since the lowest states are too close to rank with confidence.", "The gap depends on the order: in r²SCAN+U+rVV10 and on the same k-points, another state, with opposed spins and no net moment, has a gap that is 0.28 eV wider."]}, "run_times": {"this_property": ["Our DFT code, r²SCAN+U+rVV10 single point with Bader charges (9 atoms, 288 k-points, spin-polarised): 49 s on 16 vCPUs (AMD EPYC)."]}}